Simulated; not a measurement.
{"formula": "(C4H10N2)(C6H6O2)", "space_group": "P-1", "property": "refractive index and optical absorption", "method": {"name": "r²SCAN+rVV10 by independent particles, moved to HSE06's gap, without excitons, local fields, phonons or spin–orbit coupling", "program": "dft", "known_error": "In our tests on three crystals of molecules or rare-gas atoms the refractive index was 6 to 9% too high, partly because their relaxed cells are denser than the measured ones."}, "notes": ["Local fields, which are strong in a molecule or a molecular ion, would lower the index most along its bonds, and can halve the birefringence, though they hardly changed a carbonate's.", "The onsets rest on HSE06's gap, which is too narrow in such crystals, and leave out excitons, which lower a real edge and so take back much of that error, or reverse it. In our two tests, that gap lay 0.3 and 0.4 eV above the measured edge of absorption.", "Coordinates of k are in the reciprocal axes of the conventional cell.", "The remaining notes are on the crystal's structure and ground state.", "In a crystal of molecules, the gap in r²SCAN+rVV10 was typically 35 to 45% narrower than by G₀W₀ in our tests."], "structure": {"cell": {"a": 5.445, "b": 6.756, "c": 7.116, "alpha": 100.19, "beta": 113.47, "gamma": 90.13}, "sites": [["C", "2i", -0.0051, 0.2114, 0.0713], ["C", "2i", 0.1407, 0.1325, 0.9332], ["C", "2i", 0.3501, 0.5237, 0.6204], ["C", "2i", 0.3847, 0.6831, 0.5295], ["C", "2i", 0.4648, 0.3436, 0.5915], ["H", "2i", 0.0977, 0.3529, 0.1758], ["H", "2i", 0.1615, 0.0503, 0.3055], ["H", "2i", 0.1333, 0.237, 0.8303], ["H", "2i", 0.2097, 0.7589, 0.0271], ["H", "2i", 0.1831, 0.8716, 0.6522], ["H", "2i", 0.2319, 0.5407, 0.7132], ["H", "2i", 0.352, 0.1193, 0.0316], ["H", "2i", 0.4331, 0.2179, 0.6573], ["O", "2i", 0.2832, 0.8635, 0.5557], ["N", "2i", 0.0245, 0.9332, 0.8026]], "relaxed_in": "r²SCAN+rVV10", "starting_structure": "a measured one from the Crystallography Open Database"}, "values": {"refractive_index_at_long_wavelengths": 1.72, "electronic_permittivity": 2.94, "refractive_index_at_589_nm": 1.75, "refractive_index_at_589_nm_by_polarisation": {"at 56° from a": 1.57, "at 35° from c": 1.81, "at 40° from b": 1.86}, "birefringence_at_long_wavelengths": 0.253, "birefringence_at_589_nm": 0.285, "abbe_number": 27, "onset_of_direct_absorption_at_1_per_μm_eV": 4.18, "onset_above_band_gap_eV": 0.03, "onset_of_direct_absorption_at_10_per_μm_eV": 4.19, "direct_absorption_at_589_nm_per_μm": 0, "efficiency_of_an_ideal_solar_cell_0.5_μm_thick_by_direct_absorption_percent": 0.0}, "ground_state": {"method": "r²SCAN+rVV10", "program": "dft", "energy_above_hull_meV_per_atom": 145, "magnetic_order": "none"}, "notes_on_the_results": {"notes": ["Every transition is moved up by 0.83 eV, which makes the least direct gap 4.18 eV, as in HSE06. The band gap in HSE06 is 4.15 eV, and without phonons nothing is absorbed between the two.", "The transition across r²SCAN+rVV10's least direct gap, at a point near k = (0.51, 0.07, −0.31), is weak: its Kane energy 2|p|²/m is 0.68 eV, as a mean over polarisations. The first transition at that point whose mean Kane energy is 1 eV or more lies 0.92 eV higher. But absorption is strong just above that gap, so the transition across the least direct gap doesn't describe the edge.", "Some polarisation reaches 1 per μm at 4.18 eV, and at 6.06 eV all of them do, a spread of 1.87 eV. The first polarisation lies at 39° from c and the last at 39° from a, 16° apart. In between, the strongest absorption falls back to 0.16 per μm, at 5.70 eV.", "Up to 11 eV, the mean ε₂, smoothed by 0.1 eV, has 5 peaks, of which the lowest in energy and the most prominent are 1.3 at 4.3 eV, 3.0 at 5.4 eV, 1.5 at 5.9 eV and 1.9 at 7.1 eV."]}, "run_times": {"this_property": ["HSE06 single point with band energies (30 atoms, 36 k-points, bands at 8 k-points): 13 s on 16 vCPUs (AMD EPYC).", "r²SCAN+rVV10 single point with independent-particle optics (30 atoms, 80 k-points, 103 bands, k·p interpolation between the k-points): 21 s on 16 vCPUs (AMD EPYC).", "r²SCAN+rVV10 single point with independent-particle optics (30 atoms, 80 k-points, 1 k-point for the optics, 40 empty bands): 11 s on 16 vCPUs (AMD EPYC).", "Together these used 12 vCPU-minutes."]}}